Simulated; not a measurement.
{"formula": "Li2BaSbH", "space_group": "Cmcm", "property": "refractive index and optical absorption", "method": {"name": "r²SCAN by independent particles, moved to HSE06's gap, without excitons, local fields, phonons or spin–orbit coupling", "program": "dft", "known_error": "In our tests on 54 crystals with direct gaps over 1.2 eV, it missed the refractive index measured below the gap by 3% on average, while Abbe numbers were about a quarter too high, and absorption near the edge was often only half the measured."}, "notes": ["If p, d or f levels of Sb form a band edge, spin–orbit coupling mixes them, which can brighten a weak or forbidden transition, though not one that parity forbids, and can shrink the spread between polarisations.", "The onsets share the error of HSE06's gap. In our tests on 150 semiconductors to which it gave 1 to 4 eV, HSE06 missed the measured gap by 0.3 eV on average, and was up to about 1 eV too narrow in ionic ones.", "Coordinates of k are in the reciprocal axes of the conventional cell."], "caution": "Some of these results are doubtful; see the notes after them.", "values": {"refractive_index_at_long_wavelengths": 2.75, "electronic_permittivity": 7.57, "refractive_index_at_589_nm": 3.3, "refractive_index_at_589_nm_by_polarisation": {"along a": 3.02, "along b": 3.35, "along c": 3.52}, "birefringence_at_long_wavelengths": 0.114, "birefringence_at_589_nm": 0.5, "abbe_number": null, "onset_of_direct_absorption_at_1_per_μm_eV": 1.68, "onset_above_band_gap_eV": 0.43, "onset_of_direct_absorption_at_10_per_μm_eV": 2.4, "direct_absorption_at_589_nm_per_μm": 4.2, "efficiency_of_an_ideal_solar_cell_0.5_μm_thick_by_direct_absorption_percent": 21.0}, "structure": {"cell": {"a": 4.709, "b": 12.188, "c": 7.538}, "sites": [["Li", "8f", 0, 0.1553, 0.0617], ["Ba", "4c", 0, 0.4253, 0.25], ["Sb", "4c", 0, 0.7072, 0.25], ["H", "4a", 0, 0, 0]], "relaxed_in": "r²SCAN", "starting_structure": "a calculated one from the Alexandria database"}, "ground_state": {"method": "r²SCAN", "program": "dft", "energy_above_hull_meV_per_atom": 29, "magnetic_order": "none"}, "notes_on_the_results": {"notes": ["Every transition is moved up by 0.18 eV, which makes the least direct gap 1.26 eV, as in HSE06. That is also its band gap.", "The transition across r²SCAN's least direct gap, at the zone-boundary point k = (0, 1, 0), is weak: its Kane energy 2|p|²/m is 0.08 eV, as a mean over polarisations (0.00 along a, 0.00 along b and 0.24 along c). The first transition at that point whose mean Kane energy is 1 eV or more lies 0.33 eV higher.", "Direct absorption that is under 1 per μm, but can still matter in a thick piece, begins at the least direct gap of 1.26 eV.", "Some polarisation reaches 1 per μm at 1.58 eV, and at 2.26 eV all of them do, a spread of 0.68 eV. By axis, it is first reached at 1.58 eV along a, 2.26 eV along b and 1.92 eV along c.", "Up to 8 eV, the mean ε₂, smoothed by 0.1 eV, has peaks of 13 at 3.5 eV and 12 at 4.5 eV.", "Light of 589 nm lies above the direct gap, so the index there is the real part of a complex one, which we haven't tested and which can change fast with the wavelength. The mean index rises by 0.4206 from 656 to 486 nm, for an Abbe number of 5.5, which doesn't count, since the crystal absorbs at or near those wavelengths.", "Sunlight (AM1.5G) offers 37.3 mA/cm² above the band gap of 1.26 eV, of which a film 500 nm thick on a mirror, with no reflection at its front, absorbs 24.1. With only the radiative loss of a perfect absorber with that gap, a film's efficiency would be 21.0%.", "Spin–orbit coupling, which is left out, narrows the least direct gap by 0.10 eV, and may move the onsets by as much.", "The remaining notes are on the crystal's structure and ground state.", "Without spin–orbit coupling, a narrow gap in r²SCAN of a compound of Sb, Te, Hg or Tl can be too wide as well as too narrow."]}, "run_times": {"this_property": ["HSE06 single point with band energies (10 atoms, 108 k-points, bands at 3 k-points): 8 s on 16 vCPUs (AMD EPYC).", "r²SCAN single point with independent-particle optics (10 atoms, 80 k-points, 40-point k-mesh for the optics, 84 bands, k·p interpolation between the k-points): 45 s on 4 vCPUs (Intel Xeon).", "r²SCAN single point with independent-particle optics (10 atoms, 80 k-points, 1 k-point for the optics, 25 empty bands): 13 s on 4 vCPUs (Intel Xeon).", "Together these used 6.0 vCPU-minutes."]}}